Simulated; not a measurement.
{"formula": "NH4AgWS4", "space_group": "I-4", "property": "dielectric response", "method": {"name": "r²SCAN perturbation theory for the field, and r²SCAN+rVV10 finite displacements for the vibrations, at 0 K", "program": "dft", "known_error": "In our tests against measurements, in r²SCAN, electronic permittivities over 5, in transition metals' compounds, were typically 16% too high (12 crystals), but no tested crystal was molecular or hydrogen-bonded."}, "notes": ["Harmonic stretches of bonds to H lie several per cent above the real ones.", "The indices and the reflectance, at normal incidence, hold well below the gap and above the vibrations, and the polarisability is by Clausius and Mossotti's relation. A single permittivity is a mean over directions, and the single index and the reflectance follow from the mean electronic permittivity. The principal indices are listed lowest first, and the birefringence is their spread.", "Tensors have x along a and y in the plane of a and b, and a Born tensor is that of the atom at its site's listed position, with a row for each direction of the field.", "The listed frequencies are harmonic, at Γ and transverse, with each degenerate set given once, and a negative one is imaginary. Stability away from Γ wasn't calculated.", "The values leave out spin–orbit coupling.", "The remaining notes are on the crystal's structure and ground state.", "r²SCAN+rVV10 puts Cu's and Ag's filled d levels too high, so such a compound's gap is typically 0.6 to 1.1 eV too narrow, and can close."], "values": {"static_permittivity": null, "electronic_permittivity": 5.03, "ionic_permittivity": null, "refractive_index": 2.24, "principal_refractive_indices": [2.153, 2.153, 2.414], "birefringence": 0.26, "reflectance_below_the_gap": 0.147, "electronic_polarisability_Å3_per_formula_unit": 25.0, "static_permittivity_tensor": null, "electronic_permittivity_tensor": [[4.64, 0, 0], [0, 4.64, 0], [0, 0, 5.83]], "born_charges_e": [{"site": "Ag", "mean": 0.36, "tensor": [[0.49, -0.02, 0], [0.02, 0.49, 0], [0, 0, 0.11]]}, {"site": "W", "mean": 2.8, "tensor": [[2.38, 0.03, 0], [-0.03, 2.38, 0], [0, 0, 3.64]]}, {"site": "N", "mean": -0.7, "tensor": [[-0.89, -0.16, 0], [0.16, -0.89, 0], [0, 0, -0.33]]}, {"site": "H", "mean": 0.51, "tensor": [[0.34, -0.03, 0.06], [-0.15, 0.86, -0.19], [0.09, -0.2, 0.35]]}, {"site": "S", "mean": -1.13, "tensor": [[-0.82, 0.63, -0.32], [0.68, -1.36, 0.64], [-0.67, 0.99, -1.2]]}], "infrared_active_frequencies_cm-1": [-160, 37, 57, 143, 144, 181, 188, 207, 253, 440, 444, 1377, 1433, 1697, 3352, 3363], "permittivity_that_each_adds": null, "other_optical_frequencies_cm-1": [94, 241, 250, 470, 1636, 3280], "highest_polar_longitudinal_frequency_cm-1": 3375}, "structure": {"cell": {"a": 7.914, "c": 5.829}, "sites": [["Ag", "2a", 0, 0, 0], ["W", "2b", 0, 0, 0.5], ["N", "2c", 0, 0.5, 0.25], ["H", "8g", 0.0442, 0.4024, 0.3496], ["S", "8g", 0.1219, 0.7992, 0.7062]], "relaxed_in": "r²SCAN+rVV10", "starting_structure": "a calculated one from the Materials Project"}, "ground_state": {"method": "r²SCAN+rVV10", "program": "dft", "energy_above_hull_meV_per_atom": 28, "magnetic_order": "none"}, "notes_on_the_results": {"notes": ["The static permittivity is too unsure to count as a result. A vibration at Γ is imaginary, at 160i cm⁻¹, so in r²SCAN+rVV10 the crystal would distort, unless zero-point motion or heat holds it. The ions' response holds only at a minimum. From the electrons and the real vibrations alone, the static permittivity would be 6.59 in the plane of a and b and 17.6 along c, with a mean of 10.3. That leaves out a polar vibration that came out imaginary or at zero, so a real crystal's value may be far higher for a field along that vibration's dipole.", "The lowest optical vibration's kinetic energy is 96% H, and the highest one's 92% H."]}, "run_times": {"this_property": ["r²SCAN+rVV10 finite-difference Γ-point phonons with their ground state (11 atoms, 96 k-points): 57 s on 16 vCPUs (AMD EPYC).", "r²SCAN DFPT permittivity and Born charges with their ground state (11 atoms, 96 k-points, further k-points of its own for the field's response): 11 s on 16 vCPUs (AMD EPYC).", "Together these used 18 vCPU-minutes."]}}